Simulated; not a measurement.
{"material": "A free film of polar orthorhombic (Pca2₁) HfO2 with (101) faces, 6 layers of cations thick, at its crystal's own lattice, bare", "series": ["A free film of polar orthorhombic (Pca2₁) HfO2 with (101) faces, at its crystal's own lattice, bare. What changes is the thickness.", "A free film of HfO2 with faces that come from the fluorite cube's {110}, 6 layers of cations thick, at its crystal's own lattice, bare. What changes is the phase and its face.", "A free film of a compound in the phase polar orthorhombic (Pca2₁) with (101) faces, 6 layers of cations thick, at its crystal's own lattice, bare. What changes is the compound.", "A free film of polar orthorhombic (Pca2₁) HfO2 with (101) faces, 6 layers of cations thick, at its crystal's own lattice. What changes is what cancels the polarisation's bound charge."], "method": "Plane-wave PAW DFT in VASP 6.6.1, with static nuclei and a 600 eV cutoff, on a neutral periodic film of Hf12O24 with 14 Å of vacuum and a dipole correction. It was cut from the crystal's r²SCAN+rVV10 structure (indexed on a cell of 5.225, 5.015 and 5.038 Å at 90.0°, 90.0° and 90.0°), with a face of 5.015 × 7.258 Å at 90.0°. Energies are on a 2×1 k-mesh that is shifted off Γ. Levels are on a 2×2 one with Γ, which can miss a band's edge, and so are HSE06's energies, as differences from r²SCAN+rVV10's. One-shot HSE06 is HSE06's energy and levels on r²SCAN+rVV10's orbitals, without self-consistency. There is no vibrational energy, substrate or electrode. The learned potential PET-MAD, with an electrostatic term of ours, relaxed 464 arrangements of a face on 1 cut between the layers of cations, with the inside held, and then 20 whole films. It also relaxed 12 starts made from the forms that like films take at another thickness or strain, in a smaller cell or in a like compound. With steps from PET-MAD, r²SCAN+rVV10 relaxed 3 structures, and this is the lowest that keeps the phase. The others ended -0.29 and -0.38 eV from it. No larger cell was searched, and no other phase unless this film or a like one fell into it. Every atom was free, with no symmetry. The other functionals' values are single points on that structure and on its crystal's. By our own marks, a film keeps its phase if at most a twentieth of its middle layers' bonds break, as few are new, and as vectors they lie within 0.35 Å of the crystal's on average. A bond that moves by over 1.2 Å counts as broken.", "known_errors": ["r²SCAN+rVV10's bare surface energies, as means over Wulff shapes, against 17 measured on oxides, nearly all by calorimetry on powders: 28% off on average (our mark is 25%), and 7 are too large in size; the changes between them are 79% off (mark 50%), and 37 of 49 go the right way. This missed our marks. The measurements disagree too: monoclinic ZrO2 has 3.45 J/m² by its heat of solution (Radha et al., 2009), and 1.93 by that of adsorbing water (Drazin and Castro, 2015).", "r²SCAN+rVV10's shifts of the outer atoms, against 18 from diffraction on TiO2, Al2O3, MgO and ZnO: 64% off on average (our mark is 40%), and 12 are too large in size; 16 of 18 have the right sign. This missed our marks.", "The crystals' ionisation energies in HSE06, one-shot or self-consistent, against 9 from photoemission on oxides and GaN: 7% off on average (our mark is 10%), and 3 are too large in size; the changes between them are 71% off (mark 50%), and 24 of 27 go the right way. This missed our marks.", "A search with twice the effort, from another seed, found a lower form, by over 0.02 J/m², in 0 of 40 bare films that keep their phase. The largest gain was 0.00 J/m², or 0% of their mean surface energy.", "The records give the forms so found, but a film with no such start may have missed as much.", "In PBEsol, Quantum ESPRESSO's energies for each area differ from VASP's by 1.1% on average, in 82 of our bare films.", "On average over the 348 of our bare HfO2 films that had both, one-shot HSE06 differs from self-consistent HSE06 by 0.3% in the energy for each area, +0.05 eV (+0.6%) in the ionisation energy and +0.13 eV (+2.5%) in the gap.", "Another code, our DFT code, with its own PAW files, puts the polar, antipolar and tetragonal crystals' r²SCAN+rVV10 energies over the monoclinic's within 2.1 meV per cation of VASP's, and within 3.5%."], "doubts": ["Some of these results are doubtful; see the notes after them."], "thickness_at_the_crystal's_density_nm": 1.09, "r²SCAN+rVV10_phase": "Of the 53 bonds that its middle has as cut, it has broken 0, and it has made 1 new. As vectors they lie 0.25 Å from the crystal's. The coordination there is 6.7. So it keeps its phase. It is only metastable, as another film that was found lies 0.38 eV a cell (32 meV per cation) lower in r²SCAN+rVV10, at the same lattice. Of the 53 bonds that that one's middle has as cut, it has broken 5, and it has made 2 new. As vectors they lie 0.56 Å from the crystal's. The coordination there is 5.9. So it has left its phase, as it was cut. Of the compound's crystals that we calculated, each turned and strained to fit, the nearest to its middle is non-polar orthorhombic (Pbcn), with the atoms a root-mean-square 0.31 Å off, and the next is tetragonal (P4₂/nmc), at 0.40 Å. That is no close fit.", "energies": {"about": "The film's energy over that of its crystal, for the area of its two faces, so it's their mean.", "excess_energy_J_per_m2": {"r²SCAN+rVV10": 2.344, "r²SCAN": 2.083, "PBEsol": 1.95, "LDA": 2.194, "one-shot HSE06": 1.933, "HSE06": 1.926, "spread_as_percent_of_the_main_value": 18}, "the_compound's_usual_phase": "monoclinic (P2₁/c)", "the_film's_energy_over_that_phase's_crystal_meV_per_cation": {"r²SCAN+rVV10": 932.1, "r²SCAN": 850.5, "PBEsol": 798.4, "LDA": 879.2, "one-shot HSE06": 803.7, "HSE06": 801.5}, "its_own_crystal's_part_of_that_meV_per_cation": {"r²SCAN+rVV10": 44.8, "r²SCAN": 61.7, "PBEsol": 60.0, "LDA": 48.6, "one-shot HSE06": 71.9, "HSE06": 72.4}}, "r²SCAN+rVV10_stress": {"about": "The film's stress beyond its crystal's, as the mean of its two faces. It's positive where a face would shrink, and x is along the cell's first axis.", "excess_stress_N_per_m": {"xx": -2.07, "yy": 4.44, "xy": 0.02}}, "r²SCAN+rVV10_polarisation": {"the_crystal's_bound_charge_by_formal_charges": "0.91 e on each face of the cell (40 μC/cm²), positive on the bottom", "cations'_mean_shift_against_the_anions_along_x_y_and_the_normal_A": {"in_the_crystal": [0.0, -0.199, -0.207], "in_the_film's_middle": [0.028, -0.22, -0.084]}, "about_that_shift": "The film's is the crystal's, plus the mean change in each middle cation's offset from the centre of the 8 anions that are its nearest in the unstrained crystal.", "that_shift_in_the_middle_along_the_crystal's_as_percent_of_it": 74}, "levels_eV": {"the_top's_vacuum_over_the_bottom's": {"r²SCAN+rVV10": 2.09, "r²SCAN": 2.09, "PBEsol": 1.91, "LDA": 1.9, "HSE06": 2.21}, "about_the_edges": "Against the vacuum beside each face. The film's own edges are its last filled and first empty levels, wherever in the film they lie. The crystal's edges are those of the bulk, placed by the mean potential at the middle layers' cations, so they leave out surface states and confinement.", "the_film's_own_edges": {"r²SCAN+rVV10": {"top": {"ionisation_energy": 6.53, "electron_affinity": 3.7}, "bottom": {"ionisation_energy": 4.45, "electron_affinity": 1.61}, "gap": 2.83}, "one-shot HSE06": {"top": {"ionisation_energy": 7.31, "electron_affinity": 3.49}, "bottom": {"ionisation_energy": 5.22, "electron_affinity": 1.41}, "gap": 3.81}, "HSE06": {"top": {"ionisation_energy": 7.26, "electron_affinity": 3.64}, "bottom": {"ionisation_energy": 5.05, "electron_affinity": 1.43}, "gap": 3.62}}, "the_crystal's_edges": {"r²SCAN+rVV10": {"top": {"ionisation_energy": 7.78, "electron_affinity": 2.86}, "bottom": {"ionisation_energy": 5.69, "electron_affinity": 0.78}, "gap": 4.91}, "one-shot HSE06": {"top": {"ionisation_energy": 8.53, "electron_affinity": 2.37}, "bottom": {"ionisation_energy": 6.44, "electron_affinity": 0.29}, "gap": 6.15}, "HSE06": {"top": {"ionisation_energy": 8.54, "electron_affinity": 2.48}, "bottom": {"ionisation_energy": 6.34, "electron_affinity": 0.27}, "gap": 6.06}}}, "r²SCAN+rVV10_structure": {"about": "Coordinations are Hoppe's effective ones, with their weighted bond lengths. An anion's charge is Bader's, with its hydrogens'. A face's anions are those down to 1.2 Å under its outer layer of cations.", "space_group_within_0.05_A": "P1", "its_cut_leaves_two_like_faces": false, "the_crystal": {"coordination": 6.8, "bond_A": 2.131, "bader_charge_e": 2.66, "anions": ["4 O on 3 cations at 2.10 Å, -1.32 e", "4 O on 4 cations at 2.17 Å, -1.34 e"]}, "layers_of_cations_from_the_top": {"coordination": [4.9, 6.2, 6.8, 6.6, 6.6, 4.6], "bond_A": [2.063, 2.109, 2.136, 2.115, 2.139, 2.031], "bader_charge_e": [2.59, 2.65, 2.66, 2.65, 2.64, 2.56]}, "spacings_between_them_A": [1.593, 1.975, 1.749, 1.742, 1.807], "their_changes_from_the_crystal's_percent": [-12.1, 8.9, -3.5, -3.9, -0.3], "each_face's_anions_and_any_foreign_ones_inside": {"top": ["2 O on 2 cations at 1.98 Å, -1.24 e", "3 O on 3 cations at 2.11 Å, -1.30 e"], "bottom": ["1 O on 2 cations at 2.03 Å, -1.32 e", "3 O on 3 cations at 2.16 Å, -1.31 e"]}, "cell_A": [[5.015, 0.0, 0.0], [0.0, 7.258, 0.0], [0.0, 0.0, 24.6]], "fractional_positions": {"O": "0.8905 0.4990 0.7156; 0.5598 0.9879 0.6862; 0.0541 0.1151 0.6791; 0.4567 0.5191 0.6739; 0.0621 0.7495 0.6380; 0.4576 0.2502 0.6068; 0.9284 0.3721 0.6039; 0.5433 0.7696 0.6020; 0.9471 0.0118 0.5611; 0.5433 0.5133 0.5332; 0.0753 0.6382 0.5319; 0.4620 0.0187 0.5277; 0.0201 0.2694 0.4782; 0.5125 0.2762 0.4609; 0.4484 0.7695 0.4529; 0.9155 0.9015 0.4522; 0.9047 0.5590 0.4308; 0.4279 0.5044 0.3846; 0.5700 0.0372 0.3804; 0.1006 0.1523 0.3803; 0.8759 0.4756 0.3332; 0.0346 0.8218 0.3322; 0.4991 0.7704 0.3066; 0.3302 0.2803 0.2844", "Hf": "0.7245 0.7279 0.6793; 0.7480 0.2837 0.6763; 0.2662 0.9975 0.6230; 0.2721 0.5281 0.6031; 0.7246 0.2400 0.5403; 0.7354 0.7892 0.5253; 0.2681 0.5147 0.4684; 0.2653 0.0338 0.4549; 0.7869 0.3079 0.4001; 0.7313 0.7527 0.3816; 0.3034 0.0290 0.3202; 0.2516 0.5350 0.3146"}}, "notes_on_the_results": {"doubts": ["By formal charges, the crystal's polarisation and any moved ions leave over 11 μC/cm² on each face. So its energy and stress include those of the field and the changed polarisation throughout it, and aren't its faces' own.", "No barrier towards the lower film was calculated, so this one may only rest on a shoulder on the way there."]}, "run_times": ["a crystal's r²SCAN+rVV10 relaxation in VASP, with steps from PET-MAD, 6 runs (12 atoms): 264 to 519 s each on 8 vCPUs (AMD EPYC).", "a search of the faces with the learned potential PET-MAD, 2 runs (36 atoms): 205 to 385 s each on 16 vCPUs (AMD EPYC).", "a film's r²SCAN+rVV10 relaxation in VASP, with steps from PET-MAD, 3 runs (36 atoms): 442 to 690 s each on 16 vCPUs (AMD EPYC).", "relaxations with the learned potential PET-MAD, 2 runs (36 atoms): 47 to 48 s each on 8 vCPUs (AMD EPYC).", "a film's single points in VASP, in r²SCAN+rVV10, r²SCAN, PBEsol and the LDA, with Bader's charges by critic2 (36 atoms): 428 s on 16 vCPUs (AMD EPYC).", "a film's one-shot HSE06 single point in VASP, after one in r²SCAN+rVV10 (36 atoms): 407 s on 16 vCPUs (AMD EPYC).", "a film's HSE06 single point in VASP, after one in r²SCAN+rVV10 (36 atoms): 1,748 s on 32 vCPUs (AMD EPYC).", "a crystal's single points in VASP, in r²SCAN+rVV10, r²SCAN, PBEsol and the LDA, with Bader's charges by critic2, 2 runs (12 atoms): 183 to 257 s each on 8 vCPUs (AMD EPYC).", "a crystal's one-shot HSE06 single point in VASP, after one in r²SCAN+rVV10, 3 runs (12 atoms): 124 to 227 s each on 8 vCPUs (AMD EPYC).", "a crystal's HSE06 single point in VASP, after one in r²SCAN+rVV10, 3 runs (12 atoms): 583 to 751 s each on 32 vCPUs (AMD EPYC).", "a crystal's r²SCAN+rVV10 relaxation in VASP, with steps from PET-MAD, 3 runs (12 to 24 atoms): 415 to 482 s each on 16 vCPUs (AMD EPYC).", "a crystal's single points in VASP, in r²SCAN+rVV10, r²SCAN, PBEsol and the LDA, with Bader's charges by critic2 (12 atoms): 176 s on 16 vCPUs (AMD EPYC)."]}